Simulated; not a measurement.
{"formula": "C10H4O4Pb", "space_group": "P-1", "property": "surface energy and band edges", "of": {"face": "(0 0 1)", "termination": "Pb (out of PbO), with O (out of HO) at 0.25 Å, H (out of HO) at 0.72 Å, O (out of PbO) at 1.03 Å and C at 1.12 Å beneath it as cut"}, "method": {"name": "r²SCAN+rVV10 on a slab, with HSE06 for the band edges that are marked so", "program": "dft", "known_error": "In our tests on ten faces, ionisation energies were on average 0.4 eV off in HSE06 and 0.8 in r²SCAN, and up to 1.1 and 1.7 too low (MgO), and seven faces' affinities 0.3 and 0.4 eV off on average, and up to 0.9 and 1.2; the surface energy is untested."}, "notes": ["Layers, chains or molecules can stay where the learned potential left them, with forces under the limit, so the outer atoms' moves are unsure.", "The cut isn't flat, but goes round some atoms.", "The slab is bare and stoichiometric. A learned potential (PET-OMat) chose its cut and starting positions, from which r²SCAN+rVV10 relaxed it, with its middle held. A reconstruction may have been missed.", "The remaining notes are on the crystal's structure and ground state.", "The gap in r²SCAN+rVV10 is typically 20 to 30% too narrow, by our tests."], "structure": {"cell": {"a": 9.403, "b": 9.969, "c": 10.1, "alpha": 101.47, "beta": 91.79, "gamma": 108.52}, "sites": [["Pb", "2i", 0.0615, 0.4695, 0.1804], ["Pb", "2i", 0.2797, 0.901, 0.0485], ["H", "2i", 0.0004, 0.0392, 0.8233], ["H", "2i", 0.1717, 0.54, 0.5367], ["H", "2i", 0.1947, 0.2649, 0.5186], ["H", "2i", 0.2563, 0.8594, 0.5399], ["H", "2i", 0.2542, 0.3668, 0.9755], ["H", "2i", 0.442, 0.794, 0.2611], ["H", "2i", 0.518, 0.1403, 0.2693], ["H", "2i", 0.492, 0.3869, 0.293], ["C", "2i", 0.0202, 0.2775, 0.7245], ["C", "2i", 0.0632, 0.0453, 0.7354], ["C", "2i", 0.0856, 0.1615, 0.6724], ["C", "2i", 0.0875, 0.8083, 0.7493], ["C", "2i", 0.1222, 0.9358, 0.6857], ["C", "2i", 0.1745, 0.1724, 0.565], ["C", "2i", 0.2099, 0.9448, 0.5773], ["C", "2i", 0.241, 0.0662, 0.5194], ["C", "2i", 0.2539, 0.5545, 0.4652], ["C", "2i", 0.2996, 0.6139, 0.8866], ["C", "2i", 0.3369, 0.3815, 0.903], ["C", "2i", 0.3424, 0.0861, 0.4182], ["C", "2i", 0.3485, 0.5724, 0.386], ["C", "2i", 0.3657, 0.1512, 0.9351], ["C", "2i", 0.3723, 0.5016, 0.8447], ["C", "2i", 0.4071, 0.2776, 0.8689], ["C", "2i", 0.4339, 0.1116, 0.3372], ["C", "2i", 0.4548, 0.5885, 0.2883], ["C", "2i", 0.4784, 0.5184, 0.7509], ["C", "2i", 0.491, 0.7094, 0.2285], ["O", "2i", 0.0457, 0.3845, 0.6677], ["O", "2i", 0.0555, 0.731, 0.1746], ["O", "2i", 0.0696, 0.8266, 0.8754], ["O", "2i", 0.0701, 0.6853, 0.6758], ["O", "2i", 0.1778, 0.579, 0.9441], ["O", "2i", 0.2745, 0.1454, 0.0231], ["O", "2i", 0.3624, 0.7396, 0.8695], ["O", "2i", 0.4232, 0.0509, 0.8979]], "relaxed_in": "r²SCAN+rVV10", "starting_structure": "a measured one from the Crystallography Open Database", "slab": {"atoms": 228, "thickness_A": 29.5, "surface_cell": {"a": 9.4, "b": 9.97, "gamma": 108.5}}}, "values": {"surface_energy_J_per_m2": 0.24, "ionisation_energy_eV": 5.64, "electron_affinity_eV": 2.56, "ionisation_energy_hse06_eV": 5.96, "electron_affinity_hse06_eV": 2.14, "gap_at_face_eV": 3.08, "tensile_surface_stress_averaged_over_directions_N_per_m": 0.2, "outer_atoms_move_out_from_slab_middle_A": {"Pb": -0.09}}, "ground_state": {"method": "r²SCAN+rVV10", "program": "dft", "energy_above_hull_meV_per_atom": 287, "magnetic_order": "none"}, "notes_on_the_results": {"notes": ["The cut breaks 4.5 Pb–O (2.70 to 2.77 Å) bonds per nm², besides 2.2 Pb–O (2.92 Å) contacts, for the two new faces together.", "The values leave out spin–orbit coupling, which takes the crystal's gap from 3.08 to 3.05 eV, and can move both band edges."]}, "run_times": {"this_property": ["The learned potential PET-OMat, first guess at the structure, which DFT may not use (76 atoms): 48 s on 4 vCPUs (AMD EPYC).", "The learned potential PET-OMat, screening and relaxations of candidate slabs, 6 runs: from 10 s (at most 128 atoms) to 25 min (at most 200 atoms, 11 faces) on 16 vCPUs, summing to 38 min.", "r²SCAN+rVV10 relaxation in a fixed cell, 8 runs (4 k-points, cell with vacuum): from 2.8 min (228 atoms, 8 steps) to 6.0 min (152 atoms, 20 steps) on 16 vCPUs (Intel Xeon), summing to 34 min.", "r²SCAN+rVV10 single point, 15 runs: from 13 s (152 atoms, 2 k-points, cell with vacuum) to 3.5 min (228 atoms, 9 k-points, cell with vacuum) on 16 vCPUs, summing to 19 min.", "r²SCAN+rVV10 single point with band energies, 6 runs: from 14 s (76 atoms, 8 k-points, bands at 1 k-point) to 4.0 min (228 atoms, 9 k-points, bands at 14 k-points, cell with vacuum) on 16 vCPUs, summing to 13 min.", "HSE06 single point with band energies (76 atoms, 8 k-points, bands at 1 k-point): 47 s on 32 vCPUs (Intel Xeon).", "HSE06 single point, 4 runs (152 atoms, cell with vacuum): from 2.7 min to 8.7 min (both of those: 4 k-points) on 16 vCPUs, summing to 20 min.", "Together these used 33 vCPU-hours.", "These runs were for 4 cuts of its faces together."]}}